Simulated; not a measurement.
{"formula": "Ca2Ag3RuO6", "space_group": "C2/m", "property": "quasiparticle band gap", "method": {"name": "G₀W₀ from r²SCAN, without phonons or spin–orbit coupling", "program": "VASP 6.6.1", "known_error": "We have no test on such magnets, and in our tests on 16 magnetic insulators of 3d metals, G₀W₀ from r²SCAN missed the measured gap, mostly an optical one, by 0.35 eV on average and by 1.1 at worst, and was usually too narrow."}, "notes": ["Whether the gap is direct is judged in the zone of the magnetic cell, which is twice as large as the crystal's primitive cell and folds its bands.", "VASP gives the quasiparticle levels, in the ground state's magnetic order, and our own scripts extrapolate them in k-points and basis and interpolate them between k-points.", "The remaining notes are on the crystal's structure and ground state.", "r²SCAN can choose the wrong magnetic order, or give one to a crystal that really has none."], "caution": "Some of these results are doubtful; see the notes after them.", "values": {"band_gap_eV": 1.62, "gap_type": "direct, or nearly so", "least_direct_gap_eV": 1.62, "numerical_error_eV": 0.16, "band_gap_with_spin_orbit_eV": null, "band_gap_in_r²SCAN_eV": 0.86, "quasiparticle_weight_at_valence_top": 0.7, "quasiparticle_weight_at_conduction_bottom": 0.69}, "structure": {"cell": {"a": 5.742, "b": 9.997, "c": 6.536, "beta": 107.53}, "sites": [["Ag", "2a", 0, 0, 0], ["Ag", "4g", 0, 0.3535, 0], ["Ca", "4h", 0, 0.1668, 0.5], ["Ru", "2d", 0, 0.5, 0.5], ["O", "4i", 0.1537, 0, 0.3288], ["O", "8j", 0.0845, 0.3562, 0.3295]], "relaxed_in": "r²SCAN", "starting_structure": "a calculated one from the Alexandria database"}, "ground_state": {"method": "r²SCAN", "program": "our DFT code", "energy_above_hull_meV_per_atom": 0, "band_gap_eV": 0.86, "magnetic_order": "antiferromagnetic"}, "notes_on_the_results": {"notes": ["Other k-points, in another valley or along a flat band, lie so near an edge in energy that whether the gap is direct is too close to tell.", "By their charge within the atoms' spheres, the states at the top are 32% O p, 27% Ag d and 22% Ru d, and those at the bottom 62% Ru d and 13% O p. In these runs r²SCAN's own gap is 0.86 eV. The electrons' permittivity ε∞, in the RPA on r²SCAN's orbitals, is 6.4 on the finest mesh. The quasiparticles' weights Z are 0.70 at the top and 0.69 at the bottom.", "Convergence: meshes of 3 and 8 k-points, with the screening and the empty bands cut off at 100 eV, put the two edge states 1.67 eV apart. Extrapolating the mesh changes that by −0.01 eV, and extrapolating the basis by −0.04 eV. These steps are numerical, and only their sum is G₀W₀'s gap. The basis's effect was found on a coarse mesh, in the chemical cell with parallel spins, with cutoffs of up to 330 eV, and carried to these states by a fit on their orbitals. The gap's numerical error is about ±0.16 eV, mostly from the basis.", "With spin–orbit coupling and the spins along c, the gap is 1.61 eV. The shifts are those of like states in self-consistent r²SCAN+U, at the edges' k-points and others near them in energy. That run has a U of 4 eV, starts from the collinear filling of the d orbitals, and tries no other. These values with the coupling are unsure, since on Ru the coupling may be strong enough to reorder a shell or to bring another level to the gap, which such shifts would miss.", "The remaining notes are on the crystal's structure and ground state.", "The ground state leaves out spin–orbit coupling, which is strong on Ru, and can change or remove the moments, and with them the order and any gap."]}, "run_times": {"this_property": ["Our DFT code, r²SCAN single point with band energies (24 atoms, 120 k-points, bands at 1 k-point, spin-polarised): 22 s on 16 vCPUs (AMD EPYC)."]}}